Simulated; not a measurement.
{"formula": "Y6TeO12", "space_group": "R-3", "property": "Seebeck coefficient against doping and temperature", "of": {"carriers": "electrons"}, "method": {"name": "Boltzmann equation at a constant relaxation time, on HSE06's bands with spin–orbit coupling, as our own script fitted them to its levels and r²SCAN's", "program": "The DFT code and BoltzTraP2 26.3.1"}, "notes": ["BoltzTraP2 interpolated the bands from 170 k-points that symmetry leaves distinct, and misses further points near the edges by about 2 meV.", "Each mass is that of one parabolic band with as many electrons and the same conductivity or Seebeck coefficient.", "The values without an axis are for grains of all orientations side by side.", "While one sign of carrier conducts, the coefficient depends on how the relaxation time changes with energy, and not on its length. The second set of values has scattering in proportion to the density of states, which in doped crystals missed measurements by more, nearly always falling short, and sometimes had the wrong sign.", "The highest power factor is sought among the dopings of 10¹⁷ to 10²¹ per cm³ that give the coefficient the carriers' own sign, and leave the Fermi level within 0.5 eV of the gap.", "Doping only moves the Fermi level in the static crystal's bands, which is crude at 10²¹ per cm³. Phonon drag and polarons are left out, and whether the crystal can be so doped or so heated isn't calculated.", "The remaining notes are on the crystal's structure and ground state.", "The gap in r²SCAN is typically 20 to 30% too narrow, by our tests."], "caution": "Some of these results are doubtful; see the notes after them.", "values": {"net_doping_per_cm3": [1e+18, 1e+19, 1e+20, 1e+21], "seebeck_coefficient_microvolt_per_K": {"300 K": [-464, -270, -106, -28], "600 K": [-560, -363, -179, -55], "900 K": [-617, -420, -229, -76]}, "seebeck_coefficient_with_scattering_by_density_of_states_microvolt_per_K": {"300 K": [-408, -217, -64, 6], "600 K": [-498, -302, -120, 2], "900 K": [-550, -353, -163, -11]}, "seebeck_coefficient_by_axis_microvolt_per_K": {"a": {"300 K": [-466, -272, -108, -28], "600 K": [-562, -365, -181, -54], "900 K": [-619, -422, -231, -75]}, "c": {"300 K": [-460, -266, -100, -29], "600 K": [-552, -356, -172, -57], "900 K": [-611, -414, -224, -80]}}, "conductivity_over_relaxation_time_1e18_per_ohm_m_s": {"300 K": [0.033, 0.33, 3.0, 19], "600 K": [0.029, 0.29, 2.8, 18], "900 K": [0.025, 0.25, 2.4, 16]}, "conductivity_over_relaxation_time_by_axis_1e18_per_ohm_m_s": {"a": {"300 K": [0.037, 0.36, 3.4, 22], "600 K": [0.033, 0.33, 3.1, 21], "900 K": [0.029, 0.29, 2.7, 19]}, "c": {"300 K": [0.026, 0.26, 2.3, 13], "600 K": [0.022, 0.22, 2.0, 12], "900 K": [0.018, 0.18, 1.7, 11]}}, "fermi_level_above_the_conduction_band_bottom_eV": {"300 K": [-0.08, -0.01, 0.09, 0.33], "600 K": [-0.21, -0.09, 0.06, 0.32], "900 K": [-0.37, -0.19, 0.01, 0.29]}, "conductivity_mass_in_electron_masses": {"300 K": [0.85, 0.86, 0.93, 1.5], "600 K": [0.96, 0.96, 1.0, 1.6], "900 K": [1.1, 1.1, 1.2, 1.7]}, "seebeck_mass_in_electron_masses": {"300 K": [0.8, 0.8, 0.83, 0.95], "600 K": [0.84, 0.84, 0.86, 0.93], "900 K": [0.87, 0.87, 0.88, 0.88]}, "highest_power_factor_over_relaxation_time_1e10_W_per_m_K2_s": {"300 K": 3.5, "600 K": 9.1, "900 K": 14}, "doping_at_that_power_factor_per_cm3": {"300 K": 6e+19, "600 K": 2e+20, "900 K": 3e+20}, "seebeck_coefficient_at_that_power_factor_microvolt_per_K": {"300 K": -138, "600 K": -145, "900 K": -158}, "gap_of_these_bands_eV": 4.75}, "structure": {"cell": {"a": 9.784, "c": 9.333}, "sites": [["Y", "18f", 0.0415, 0.2532, 0.6441], ["Te", "3a", 0, 0, 0], ["O", "18f", 0.0318, 0.2241, 0.4011], ["O", "18f", 0.0408, 0.185, 0.8888]], "relaxed_in": "r²SCAN", "starting_structure": "a calculated one from the Materials Project"}, "ground_state": {"method": "r²SCAN", "program": "dft", "energy_above_hull_meV_per_atom": 0, "magnetic_order": "none"}, "notes_on_the_results": {"notes": ["The bands are r²SCAN's, corrected by a fit to HSE06's own levels at 36 k-points. Near the edges the fit misses a point that is left out of it by about 2 meV, on average.", "The bands have a gap of 4.75 eV, against a gap of 3.70 eV in r²SCAN with spin–orbit coupling.", "Within 0.3 eV of their bottom, the conduction bands have minima at Γ (one valley)."], "on_the_method": {"known_error": "In our only tests with gaps over 1 eV in r²SCAN, on three oxides and TiCoSb, whose gaps reach 2.2 eV, it fell short of all 14 measured coefficients, typically by a third."}}, "run_times": {"this_property": ["r²SCAN+SOC single point with band energies, 4 runs (19 atoms, 54 k-points): from 24 s (bands at 32 k-points) to 60 s (bands at 90 k-points) on 16 vCPUs (AMD EPYC), summing to 2.7 min.", "Gaussian-process model of a hybrid's correction to the bands, 3 runs: 2 s each on 4 vCPUs (AMD EPYC), summing to 6 s.", "HSE06+SOC single point with band energies, 4 runs (19 atoms, 3×3×3 k-mesh, light settings): from 87 s (bands at 6 k-points) to 2.6 min (bands at 9 k-points) on 32 vCPUs, summing to 7.2 min.", "BoltzTraP2, band interpolation and Boltzmann transport (19 atoms, 13 bands, 170 irreducible k-points): 4 s on 4 vCPUs (AMD EPYC).", "BoltzTraP2, band interpolation and search for valleys (19 atoms, 13 bands, 170 irreducible k-points): 2 s on 4 vCPUs (AMD EPYC).", "Together these used 4.5 vCPU-hours."]}}